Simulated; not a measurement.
{"formula": "Ag2InSn", "space_group": "P4/mmm", "property": "orbital make-up of the electronic states", "method": {"name": "r²SCAN, with Löwdin's projections of the states", "program": "our DFT code", "known_error": "In our tests on 61 crystals, our DFT code and VASP agreed within 0.05 eV on a centre and 1 point on a share nine times in ten, but another choice of orbitals often changes a share by 10 to 60% of itself, and typically moves a centre by 0.1 eV, or by 0.3 for an early metal's d and 0.7 for a metal's p."}, "notes": ["Our DFT code projects the states on free atoms' orbitals, made orthogonal by Löwdin's method, and our own script averages over energy, so counts and shares are approximate.", "A shell's centre is the mean energy of the middle 80% of its filled states, over all its element's atoms, and its marks are the means around their 10% and 90% points. Its count includes its share of the bonds, so a formally empty shell has one too.", "Energies are from the Fermi level, and states are counted down to −12 eV, or −17 for In 5s, In 5p, Sn 5s and Sn 5p. A shell may have gaps between its marks, so its centre is a mean and needn't be a level. Weight in a distant band can pull a mark far out, and the centre too.", "Densities of states are of both spins, and are converged to about 5%, except beside narrow peaks and in dips. Those at the Fermi level are averaged over about 0.1 eV, so beside a steep edge they take in its tail.", "The rest of the states lies in shells that aren't named, such as most elements' outer s, or in no orbital, as between the atoms. Most metals' empty p shells aren't projected on, so their neighbours' counts and shares take in part of that weight.", "These states are calculated without spin–orbit coupling, which would split In 5p and Sn 5p.", "The remaining notes are on the crystal's structure and ground state.", "r²SCAN puts grey tin, the reference for Sn, about 0.1 eV per atom too far below white tin, the metal (against the real difference in Mehl et al., arXiv:2010.07168). So a metal's formation energy can be about 0.1 eV too high for each Sn atom, as our fit to measured intermetallics also finds, with a wide scatter. That changes its energy above the hull only where elemental Sn is a competing phase."], "structure": {"cell": {"a": 4.395, "c": 4.362}, "sites": [["Ag", "2e", 0, 0.5, 0.5], ["In", "1a", 0, 0, 0], ["Sn", "1c", 0.5, 0.5, 0]], "relaxed_in": "r²SCAN", "starting_structure": "a calculated one from the Alexandria database"}, "values": {"filled_shells": {"Ag 4d": {"electrons_per_atom": 9.8, "centre_eV": -5.15, "lower_mark_eV": -6.0, "upper_mark_eV": -4.1}, "In 5s": {"electrons_per_atom": 1.3, "centre_eV": -5.47, "lower_mark_eV": -9.3, "upper_mark_eV": -1.0}, "In 5p": {"electrons_per_atom": 2.2, "centre_eV": -3.87, "lower_mark_eV": -8.6, "upper_mark_eV": -0.7}, "Sn 5s": {"electrons_per_atom": 1.6, "centre_eV": -7.11, "lower_mark_eV": -9.8, "upper_mark_eV": -1.6}, "Sn 5p": {"electrons_per_atom": 2.8, "centre_eV": -3.48, "lower_mark_eV": -7.0, "upper_mark_eV": -0.7}}, "states_at_the_fermi_level_per_eV_per_atom": 0.32, "mean_states_per_eV_per_atom_in_ranges_from_the_fermi_level": {"−1.5 to 0 eV": 0.33, "−0.3 to 0 eV": 0.31, "0 to 0.3 eV": 0.35, "0 to 1.5 eV": 0.34}, "shares_at_the_fermi_level_percent": {"Sn 5p": 33, "In 5p": 26, "In 5s": 12, "Ag 4d": 8, "Sn 5s": 7, "the rest": 15}, "states_at_the_fermi_level_per_eV_per_atom_of_its_element": {"Ag 4d": 0.05, "In 5s": 0.15, "In 5p": 0.33, "Sn 5s": 0.09, "Sn 5p": 0.41}}, "ground_state": {"method": "r²SCAN", "program": "our DFT code", "energy_above_hull_meV_per_atom": 134, "magnetic_order": "none"}, "notes_on_the_results": {"notes": ["Within 1.5 eV of the Fermi level the density of states, per eV and atom and averaged over about 0.1 eV, is highest (0.38) at +0.45 eV. Within 1.5 eV of the Fermi level it is lowest (0.29) at +1.25 eV.", "The remaining notes are on the crystal's structure and ground state.", "Another structure of this formula, one from Alexandria in space group Amm2, lies 38 meV per atom below the crystal."]}, "run_times": {"this_property": ["Our DFT code, r²SCAN single point with density of states (4 atoms, 8×8×8 k-mesh, 15×15×15 k-mesh for the density of states): 41 s on 4 vCPUs (Intel Xeon)."]}}